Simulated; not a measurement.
{"step": "Ru(CH3C(O)CHC(CH2)O)(acac)* → Ru(acac)* + CH3C(O)CHC(CH2)O*", "abbreviations": {"acac": "acetylacetonate, C5H7O2"}, "face": "Ru(10-11)", "about": "Part of a network of reactions for the thermal atomic layer deposition of Ru on itself. The slab was cut from the crystal at rev-vdW-DF2's lattice (a = 2.711, c = 4.276 Å), and is 6.5 Å thick, with its lowest 50% of atoms held. In rev-vdW-DF2 its surface energy is 10% above that of the lowest face that was tried, (0001). In rev-vdW-DF2's tests of this slab with Cl, CO and an adatom, a finer k-mesh than the energies' moved an energy of adsorption by up to 0.02 eV (1.0%), a wider cell (where the site was the same) by 0.008 eV (0.4%), and more held layers by 0.09 eV (4.8%), where the percentages are of those energies' mean size.", "method": "Plane-wave PAW DFT in our DFT code. rev-vdW-DF2 made the structures and vibrations, from starts that learned potentials proposed, and r²SCAN+rVV10, optB88-vdW and RPBE are single points on those structures. optB88-vdW is close kin to rev-vdW-DF2, so their agreement shows little, and RPBE has no dispersion, so it binds large fragments too weakly. A star marks what is adsorbed. Each fragment is alone in its cell on a clean face, where a film that grows is crowded and rough. Energies are electronic, with no zero-point energy unless they say so. The slab is Ru96, with its lowest 48 atoms held, in a cell of 1.59 nm² by 25 Å, with a dipole correction. Its k-mesh is 2×2 shifted for structures and 2×2 shifted for energies, which are extrapolated from a Gaussian smearing of 0.2 eV. Each energy had a search for lower electronic states. rev-vdW-DF2's also tested for a magnet, and the other methods have spin only where it found one. Wavenumbers are with the slab held still, so by the reduced mass the stretch of a bond to one of its atoms is too low, by up to about half where that atom is much the lighter. Reactants and products are each at their lowest found, and apart, from runs that aren't among those timed here. Atoms count as bonded within 1.22 times the sum of their covalent radii plus 0.1 Å, and hollows of different stacking aren't told apart.", "search": "The learned potential PET-MAD began 32 scans, and refined the lowest, which it also tried at 24 other places. Another learned potential climbed from 32 copies of the lowest tops. DFT tried 1 of the lowest paths, and a lower one may exist. Moves between sites and conformers are taken to be faster than the step. One calculator jumped between all these structures, which is the likely cause of any warning on its trajectory's energy.", "known_errors": ["Against 15 barriers of small molecules on Ru, Rh, Ir and NiAl, derived from measurements (three are those of functionals that match molecular beams, one of them RPBE), the mean absolute error was 0.41 eV (46% of the mean size) in rev-vdW-DF2, 0.50 (55%) in r²SCAN+rVV10, 0.35 (39%) in optB88-vdW and 0.16 (18%) in RPBE. On average rev-vdW-DF2 put the 7 from the gas 0.56 eV (77%) too low, the 5 splittings on the surface 0.29 eV (31%) too low and the 3 recombinations 0.28 eV (22%) too high. In rev-vdW-DF2, 29 differences between them of over 0.2 eV (0.87 on average) were 58% off, and 86% had the right sign. So rev-vdW-DF2 missed our pass mark (0.2 eV and 25%, with differences under 50% off and 85% right in sign). RPBE met it. Trends between faces are barely tested. No measured case had a halogen, a precursor or a large ligand, or was on Mo or a silicide.", "In all 26 whole reactions that were checked against tabulated enthalpies (of metal halides, carbonyls and RuO₄), all four methods put the way from the gaseous precursor to the film too far uphill, by a mean 1.6 to 1.9 eV a molecule (47% to 57% of the mean size). Their spread doesn't show this error, and how it's shared among the steps is unknown.", "A random 162 steps were searched again on PET-MAD alone, about three times as hard and from another seed. In rev-vdW-DF2 its top was over 0.1 eV lower (about 14% of a typical barrier) in 24, and that much higher in 11. Only 10 of the lower ones were converged saddles that lead to the products, and those were at most 0.5 eV lower.", "As a test of the program alone, VASP made r²SCAN+rVV10 single points on the same structures for 1099 steps of smaller fragments without spin. Its barriers differed from our DFT code's by a mean 0.004 eV (0.6% of their mean size), and by at most 0.03."], "outcome": "The top is a saddle that was converged on DFT's forces, with a negative curvature along its mode. DFT relaxations from its two sides gave the structures before and after it. Those could stop at 0.05 eV/Å, so either may be a shelf and no true minimum.", "top_above_the_reactants_eV": {"rev-vdW-DF2": 1.49, "r²SCAN+rVV10": 1.6, "optB88-vdW": 1.46, "RPBE": 1.07, "range": "0.53 eV, 38% of their mean size (0.14 eV without RPBE)"}, "reaction_energy_eV": {"rev-vdW-DF2": -0.5, "r²SCAN+rVV10": -0.37, "optB88-vdW": -0.53, "RPBE": -0.89, "range": "0.52 eV, 91% of their mean size (0.16 eV without RPBE)", "signs": "agree"}, "rates": {"about": "By transition-state theory, at kT/h over the highest in free energy of the top and the two sides, with no tunnelling, diffusion or count of equivalent paths. Where two fragments meet, a constant is per site, and is to be multiplied by both coverages. The adsorbate's atoms vibrate harmonically on a rigid slab, with imaginary modes and those under 50 cm⁻¹ raised to that, which understates the entropy of what is loosely bound.", "°C": [200, 300, 400], "forward": {"rev-vdW-DF2_zero_point_change_to_the_top_eV": -0.1, "rev-vdW-DF2_prefactor_over_the_top_at_300_°C_per_s": "8.5e+14", "log10_rate_constant_per_s": {"rev-vdW-DF2": [0.1, 2.8, 4.7], "r²SCAN+rVV10": [-1.1, 1.8, 3.8], "optB88-vdW": [0.3, 3.0, 4.9], "RPBE": [4.4, 6.4, 7.7], "range": [5.5, 4.6, 3.9], "range_without_RPBE": [1.4, 1.2, 1.1]}}, "backward": {"rev-vdW-DF2_zero_point_change_to_the_top_eV": -0.1, "rev-vdW-DF2_prefactor_over_the_top_at_300_°C_per_s": "1.0e+14", "log10_rate_constant_per_s": {"rev-vdW-DF2": [-6.3, -2.7, -0.1], "r²SCAN+rVV10": [-6.0, -2.5, 0.0], "optB88-vdW": [-6.3, -2.7, -0.1], "RPBE": [-6.0, -2.4, 0.1], "range": [0.3, 0.3, 0.2], "range_without_RPBE": [0.3, 0.2, 0.1]}}}, "in_rev-vdW-DF2": {"apart": {"Ru(CH3C(O)CHC(CH2)O)(acac)*": "Ru to 3 Ru; C to 1 Ru (×6); O to 1 Ru (×4)", "Ru(acac)*": "Ru to 4 Ru; C to 1 Ru (×2); O to 2 Ru", "CH3C(O)CHC(CH2)O*": "C to 1 Ru (×4); O to 2 Ru (×2)"}, "along_the_path": {"before": {"eV_against_the_top_on_the_structures_mesh": -1.3, "parting_Ru1–O6_Å": 2.08, "bonded": "Ru to 4 Ru; C to 1 Ru (×5); O to 1 Ru (×3)"}, "top": {"eV_against_the_top_on_the_structures_mesh": 0.0, "parting_Ru1–O6_Å": 2.93, "bonded": "Ru to 4 Ru; C to 1 Ru (×5); O to 1 Ru (×3)"}, "after": {"eV_against_the_top_on_the_structures_mesh": -0.78, "parting_Ru1–O6_Å": 3.67, "bonded": "Ru to 4 Ru; C to 2 Ru (×2); O to 1 Ru (×2); C to 1 Ru (×4); O to 2 Ru; H to 1 Ru"}}, "at_the_top": {"bonds_to_the_slab_Å": {"Ru1–Ru(s)": [2.4, 2.5, 2.53, 2.62], "C2–Ru(s)": [2.14], "C5–Ru(s)": [2.37], "O6–Ru(s)": [2.2], "C7–Ru(s)": [2.29], "O14–Ru(s)": [2.12], "C21–Ru(s)": [2.24], "C23–Ru(s)": [2.3], "O28–Ru(s)": [2.13]}, "own_bonds_Å": {"C2–C5": 1.47, "C5–O6": 1.32, "C5–C7": 1.49, "C7–C9": 1.44, "C9–C10": 1.51, "C9–O14": 1.29, "C15–C19": 1.5, "Ru1–O20": 2.06, "C19–O20": 1.28, "C19–C21": 1.44, "C21–C23": 1.45, "C23–C24": 1.51, "Ru1–O28": 2.17, "C23–O28": 1.38}, "bader_charge_e": -1.39, "bader_charges_e": {"Ru1": 0.49, "C2": -0.21, "C5": 0.62, "O6": -1.05, "C7": -0.19, "C9": 0.73, "C10": 0.0, "O14": -1.11, "C15": 0.01, "C19": 0.78, "O20": -1.09, "C21": -0.14, "C23": 0.42, "C24": -0.01, "O28": -1.0}, "work_function_eV": {"clean": 5.2, "with_it": 4.15}, "d_band_centre_of_the_bonded_atoms_when_clean_eV": -1.38, "largest_move_of_a_slab_atom_Å": 0.19, "wavenumbers_cm-1": "95i 60 63 80 81 85 94 109 117 138 141 168 170 184 215 221 233 236 255 259 269 279 322 325 370 384 409 420 473 490 495 519 541 571 598 631 635 704 782 822 843 899 899 956 960 979 981 985 991 1005 1014 1092 1124 1157 1194 1205 1261 1328 1332 1334 1340 1350 1361 1366 1377 1403 1409 1423 1432 1450 1479 2560 2623 2912 2913 2922 2936 2962 3000 3001 3036 3042 3042 3045", "structure_Å": "Ru1 0.00 0.00 1.50; C2 -5.02 1.11 1.71; H3 -5.91 1.75 1.98; H4 -5.04 0.20 2.32; C5 -3.76 1.87 1.78; O6 -2.62 1.23 1.95; C7 -3.90 3.34 1.92; H8 -4.86 3.62 2.40; C9 -2.84 4.29 2.18; C10 -3.09 5.44 3.12; H11 -2.62 6.36 2.73; H12 -2.59 5.21 4.08; H13 -4.15 5.62 3.30; O14 -1.63 4.13 1.78; C15 0.83 -3.56 3.70; H16 1.07 -3.42 4.77; H17 -0.23 -3.83 3.63; H18 1.47 -4.37 3.32; C19 1.09 -2.28 2.97; O20 0.15 -1.41 3.00; C21 2.37 -2.07 2.37; H22 3.12 -2.82 2.66; C23 2.93 -0.77 2.02; C24 4.29 -0.42 2.58; H25 4.91 -1.31 2.74; H26 4.88 0.32 1.96; H27 4.15 0.13 3.53; O28 2.11 0.33 1.91; Ru(s) -0.09 -1.64 -0.25; Ru(s) 1.81 0.52 -0.18; Ru(s) -0.21 2.17 0.05; Ru(s) -2.12 0.04 0.17; Ru(s) -4.68 0.47 -0.30; Ru(s) -2.91 2.55 -0.33; Ru(s) -4.90 4.29 0.09; Ru(s) -1.16 4.62 -0.23; Ru(s) 2.59 -2.05 0.14"}}, "notes": ["Whatever has over nine atoms other than H is in a wider cell than the rest. Each energy is taken against its own cell's clean slab."], "run_times": ["a search for a fragment's poses with the learned potential PET-MAD (124 atoms): 1,656 s on 16 vCPUs (Intel Xeon).", "a search for a step's saddles with the learned potential PET-MAD (124 atoms): 3,127 s on 16 vCPUs (AMD EPYC).", "rev-vdW-DF2 search for a saddle and its ends in our DFT code, with the learned potential PET-MAD choosing the steps (124 atoms): 2,040 s on 16 vCPUs (Intel Xeon).", "rev-vdW-DF2 relaxation of a slab in our DFT code (96 atoms): 107 s on 16 vCPUs (Intel Xeon).", "rev-vdW-DF2 single point on a slab in our DFT code, with a search for lower electronic states, 3 runs (96 to 124 atoms): 45 to 2,824 s each on 16 vCPUs (AMD EPYC, Intel Xeon).", "r²SCAN+rVV10 single point on a slab in our DFT code, with a search for lower electronic states, 2 runs (96 to 124 atoms): 354 to 422 s each on 16 vCPUs (Intel Xeon).", "optB88-vdW single point on a slab in our DFT code, with a search for lower electronic states, 2 runs (96 to 124 atoms): 58 to 117 s each on 16 vCPUs (AMD EPYC).", "RPBE single point on a slab in our DFT code, with a search for lower electronic states, 2 runs (96 to 124 atoms): 39 to 180 s each on 16 vCPUs (AMD EPYC, Intel Xeon).", "searches for saddles and their ends with a learned potential, and not DFT (124 atoms): 27 s on one shared H100.", "rev-vdW-DF2 force constants of an adsorbate by finite differences in our DFT code, 5 runs (124 atoms): 1,185 to 2,588 s each on 16 vCPUs (AMD EPYC, Intel Xeon)."]}